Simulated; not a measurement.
{"formula": "SnSe", "space_group": "Pnma", "property": "self-trapping of a carrier as a small polaron", "of": {"carrier": "hole"}, "method": {"name": "r²SCAN+rVV10 supercell at one k-point, searched from several distortions in PBEsol, with the carrier's self-interaction avoided by taking its energy from an orbital of the distorted, neutral cell and its forces from a run with a twentieth of it", "program": "VASP 6.6.1, with our DFT code for the permittivities", "known_error": "In 34 cases in oxides and halides, of which only three were free holes, it agreed with measurement on whether a carrier traps itself."}, "notes": ["A starting distortion around a single atom was calculated for Se and Sn.", "The values leave out spin–orbit coupling."], "caution": "The crystal's structure or ground state is in some doubt; see the notes after the results.", "structure": {"cell": {"a": 11.528, "b": 4.121, "c": 4.577}, "sites": [["Sn", "4c", 0.1179, 0.25, 0.1162], ["Se", "4c", 0.3536, 0.25, 0.0145]], "relaxed_in": "r²SCAN+rVV10", "starting_structure": "a calculated one from the Materials Project"}, "values": {"trapping_energy_eV": 0.0}, "ground_state": {"method": "r²SCAN+rVV10", "program": "our DFT code", "energy_above_hull_meV_per_atom": 0, "magnetic_order": "none"}, "notes_on_the_results": {"notes": ["The supercell has 48 atoms, and its images lie 10.0 Å apart. In that cell, at one mean-value k-point, away from Γ, VASP relaxed four starting distortions with PBEsol, in which none bound the hole, and then the likeliest of them with r²SCAN+rVV10. In r²SCAN+rVV10, at that k-point, the undistorted cell's highest filled orbital is 57% on Se and 43% on Sn, counting only what lies within spheres about the atoms.", "No self-trapped hole was found. From the likeliest starting structure it spread too far to count as localised in both functionals, even when the forces that it exerts on the atoms were artificially increased. So the trapping energy is given as 0. A large polaron, wider than the cell, isn't ruled out.", "The remaining notes are on the crystal's structure and ground state.", "At its size, the gap in r²SCAN+rVV10 is typically 20 to 40% too narrow, by our tests, and can be under half the real one."]}, "run_times": {"this_property": ["Our DFT code, r²SCAN single point, 2 runs (8 atoms): 13 s (192 k-points) and 19 s (48 k-points) on 4 vCPUs.", "Our DFT code, r²SCAN single point with band energies, 3 runs (8 atoms, 48 k-points): from 8 s (bands at 84 k-points) to 11 s (bands at 50 k-points) on 4 vCPUs, summing to 28 s.", "Our DFT code, r²SCAN DFPT Γ-point phonons, permittivity and Born charges with their ground state (8 atoms, 100 k-points, 440-point k-mesh for the density and further k-points of its own for the field's response): 1.7 min on 16 vCPUs (AMD EPYC)."]}}